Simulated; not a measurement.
{"formula": "C9H7NO4", "space_group": "P2_1", "property": "effective masses", "method": {"name": "r²SCAN+rVV10 without spin–orbit coupling or phonons, as the bare bands' conductivity masses, averaged over each edge's carriers at 300 K", "program": "The DFT code and BoltzTraP2 26.3.1"}, "notes": ["A carrier's mass is the harmonic mean over directions.", "The distance to the next band is the least at one k-point, among the states within 0.1 eV of the edge.", "A density-of-states mass gives the effective density of states at 300 K, and can lie under the conductivity mass where a band isn't parabolic.", "Values are capped at 50 mₑ. A heavier mass is only rough, and the interpolation's noise can make it far too light.", "Coordinates of k are in the reciprocal axes of the conventional cell.", "The remaining notes are on the crystal's structure and ground state.", "In a crystal of molecules, the gap in r²SCAN+rVV10 was typically 35 to 45% narrower than by G₀W₀ in our tests."], "caution": "Some of these results are doubtful; see the notes after them.", "structure": {"cell": {"a": 3.594, "b": 6.957, "c": 15.847, "beta": 98.82}, "sites": [["C", "2a", 0.0332, 0, 0.2844], ["C", "2a", 0.0502, 0.1259, 0.1431], ["C", "2a", 0.1137, 0.148, 0.2314], ["C", "2a", 0.0926, 0.4537, 0.8919], ["C", "2a", 0.1123, 0.3242, 0.7486], ["C", "2a", 0.1725, 0.3069, 0.8382], ["C", "2a", 0.1729, 0.1678, 0.6911], ["C", "2a", 0.2727, 0.1953, 0.6138], ["C", "2a", 0.3519, 0.0371, 0.5589], ["H", "2a", 0.097, 0.0174, 0.3531], ["H", "2a", 0.1145, 0.2411, 0.1018], ["H", "2a", 0.142, 0.022, 0.7128], ["H", "2a", 0.2357, 0.28, 0.2595], ["H", "2a", 0.1509, 0.4336, 0.9602], ["H", "2a", 0.3244, 0.3367, 0.5895], ["H", "2a", 0.3883, 0.7627, 0.5489], ["O", "2a", 0.2829, 0.0988, 0.9525], ["O", "2a", 0.2961, 0.8625, 0.5867], ["O", "2a", 0.4754, 0.5283, 0.1604], ["O", "2a", 0.4743, 0.065, 0.491], ["N", "2a", 0.3361, 0.1327, 0.8794]], "relaxed_in": "r²SCAN+rVV10", "starting_structure": "a measured one from the Crystallography Open Database"}, "values": {"electron_mass_mₑ": 25, "electron_masses_by_direction_mₑ": {"along b": 16, "along a": 22, "normal to the ab plane": "over 50"}, "electron_density_of_states_mass_mₑ": 12, "effective_density_of_conduction_states_at_300_K_per_cm3": 1e+21, "conduction_bottom_at": "zone-boundary point k = (0, 0, 0.5)", "distance_to_the_next_conduction_band_eV": 0.0, "hole_mass_mₑ": 7.4, "hole_masses_by_direction_mₑ": {"at 2° from a": 2.7, "at 2° from the normal to the ab plane": 48, "along b": "over 50"}, "hole_density_of_states_mass_mₑ": 9.3, "effective_density_of_valence_states_at_300_K_per_cm3": 7.2e+20, "valence_top_at": "Γ", "distance_to_the_next_valence_band_eV": 0.0}, "ground_state": {"method": "r²SCAN+rVV10", "program": "dft", "energy_above_hull_meV_per_atom": 378, "magnetic_order": "none"}, "notes_on_the_results": {"notes": ["The conduction band comes within 0.02 eV of its bottom at Γ too.", "Electrons, whose edge lies at the zone-boundary point k = (0, 0, 0.5): 15.6 mₑ along b, 22.0 along a and 120 normal to the ab plane, with a harmonic mean of 25.5. Their band comes within 0.02 eV of that edge at Γ, where the gap counts as direct. Their density-of-states mass, with all bands and valleys, is 12.0 mₑ. At the edge's own wavevector, the next band lies 0.12 eV higher. Among the states within 0.1 eV of the edge, that vertical distance falls to zero.", "Holes, whose edge lies at Γ: 2.67 mₑ at 2° from a, 48.0 at 2° from the normal to the ab plane and 120 along b, with a harmonic mean of 7.43. Their density-of-states mass, with all bands and valleys, is 9.34 mₑ. At the edge's own wavevector, the next band lies 0.04 eV lower. Among the states within 0.1 eV of the edge, that vertical distance falls to zero.", "HSE06 puts a band edge in another valley, so the masses may differ from these.", "The remaining notes are on the crystal's structure and ground state.", "Its volume ends 6% smaller than in the measured structure from which it began. The calculation leaves out thermal and zero-point expansion."], "on_the_method": {"known_error": "We have no test on crystals of molecules or on bands as narrow as its electrons' and holes', whose masses depend strongly on the functional, and whose real carriers often hop as small polarons."}}, "run_times": {"this_property": ["r²SCAN+rVV10 single point with band energies, 4 runs (42 atoms, 30 k-points): from 13 s (bands at 46 k-points) to 83 s (bands at 320 k-points) on 16 vCPUs (AMD EPYC), summing to 2.8 min.", "BoltzTraP2, band interpolation and Boltzmann transport (42 atoms, 5 bands, 153 irreducible k-points): 3 s on 4 vCPUs (AMD EPYC).", "Together these used 44 vCPU-minutes."]}}